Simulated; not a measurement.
{"formula": "K2GeF6", "space_group": "P-3m1", "property": "point defect", "of": {"defect": "As on Ge's site"}, "method": {"name": "HSE06 supercell at one k-point, with the atoms held where r²SCAN left them after a search in PBEsol, and corrected for its size", "program": "VASP 6.6.1, with our DFT code for the band gap and the permittivities, and pydefect 0.10.1 for the correction"}, "notes": ["Charges from +1 to −1 were calculated, in a supercell of 54 atoms whose images lie 9.7 Å apart. There, at one mean-value k-point, away from Γ, VASP relaxed ten defect structures with PBEsol, and then, with r²SCAN, the best at each charge that the defect held. A relaxation stops, often at its first step in the second functional, once it is predicted to gain under 4 meV more in the first or 8 meV in the second, and that gain is counted. One that runs out of steps may have up to 50 meV left. The size correction (after Kumagai and Oba) uses a static permittivity of 5.7 to 7.5 by axis.", "Only the nearest neighbours are listed, so longer bonds may be left out.", "The remaining notes are on the crystal's structure and ground state.", "The gap of a halide in r²SCAN is typically 25 to 35% too narrow, by our tests."], "caution": "Some of these results are doubtful; see the notes after them.", "structure": {"cell": {"a": 5.61, "c": 4.614}, "sites": [["K", "2d", "1/3", "2/3", 0.2991], ["Ge", "1a", 0, 0, 0], ["F", "6i", 0.1539, 0.8461, 0.7805]], "relaxed_in": "r²SCAN", "starting_structure": "a measured one from the Crystallography Open Database"}, "values": {"host_band_gap_eV": 8.74, "stable_charges": [1, -1], "further_charges_may_be_stable": true, "transition_levels": [{"charges": "+1/-1", "above_valence_band_eV": 5.68, "below_conduction_band_eV": 3.06}]}, "ground_state": {"method": "r²SCAN", "program": "our DFT code", "energy_above_hull_meV_per_atom": 0, "magnetic_order": "none"}, "notes_on_the_results": {"notes": ["VASP then ran HSE06 on three of the defect's structures and on the perfect cell, with the atoms held. Those are the states that were stable in r²SCAN or might become so, and the hybrid hasn't tested any other charge. The valence-band top is the perfect cell's highest level, moved by r²SCAN's step from its k-point to the true top, and the gap of 8.7 eV is HSE06's by our DFT code.", "As the Fermi level rises through the gap, the defect's charge goes from +1 to −1. (+1/−1) lies 5.68 eV above the valence-band top and 3.06 eV below the conduction-band bottom. It takes more than one electron at once, but there the charge 0 lies 0.08 eV higher, so near that a negative U isn't shown.", "Counting from the valence-band top, the study from r²SCAN's energies, in the same gap, has (+1/−1) at 5.60 eV.", "At a charge of +1, it has 6 F at 1.75 Å, where Ge had 6 F at 1.81 Å. At a charge of −1, it has 6 F at 2.00 to 2.09 Å, where Ge had 6 F at 1.81 Å.", "HSE06 often makes so wide a gap too narrow, by a few tenths of an eV or, in the widest, by over 2 eV, so levels may lie further from one edge or both than is given, and one just inside the true gap may be missed."], "on_the_method": {"known_error": "Twenty donors' levels were 0.13 eV from measured ones on average, but the eight deeper than 0.1 eV were 0.3 off and the worst 1.2."}}, "run_times": {"this_property": ["Our DFT code, r²SCAN single point (9 atoms, 80 k-points): 5 s on 4 vCPUs (AMD EPYC).", "Our DFT code, HSE06 single point with band energies (9 atoms, 48 k-points, bands at 2 k-points): 18 s on 16 vCPUs (AMD EPYC).", "Our DFT code, r²SCAN single point with band energies (9 atoms, 175 k-points, bands at 4 k-points): 7 s on 4 vCPUs (AMD EPYC).", "Our DFT code, r²SCAN DFPT Γ-point phonons, permittivity and Born charges with their ground state (9 atoms, 80 k-points, further k-points of its own for the field's response): 13 s on 16 vCPUs (AMD EPYC).", "pydefect, finite-size charge corrections, 11 runs: 2 to 3 s each on 4 vCPUs, summing to 23 s.", "Its runs, timed or not, include those on the perfect crystal, and the semilocal search for the defect's structures."]}}